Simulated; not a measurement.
{"material": "amorphous SiO₂/largely crystalline HfO₂ with an oxide layer of 50% Gd and 50% Sm", "family": "dipole layers between amorphous silica and largely crystalline hafnia", "design": {"dopant": "Sm", "codopant": "Gd", "share": 50}, "added_cations_1e14_per_cm2": {"Gd": 3.63, "Sm": 3.63}, "method": "Learned potentials made this structure. NEP89 quenched the two films, and PET-MAD relaxed them, and then, with every mass set to 25 u, melted the middle of the stack at 5000 K, held it at 3200 K for 4.5 ps, cooled it to 1400 K in 9 ps and then to 100 K, and relaxed it. r²SCAN in VASP at 420 eV (PAW, Γ point, dipole correction) then relaxed it for up to 12 steps, towards 0.12 eV/Å. Atoms tagged 0 stayed where the potentials put them, and those tagged 2 moved as one body. A threshold shift is the vacuum step of a blank, which is the same stack with a layer of HfO₂, less this stack's. The learned potential is poor for open 4f shells, so it melted Y in place of Gd, and only the DFT relaxation tells the two apart. There Gd is trivalent, with its 4f electrons held in the core, so their levels are left out of the gap. The learned potential is poor for open 4f shells, so it melted Y in place of Sm, and only the DFT relaxation tells the two apart. There Sm is trivalent, with its 4f electrons held in the core, so their levels are left out of the gap. Our DFT code has no PAW file of Eu, Gd or Yb with 4f in the core, so VASP calculated these cells. The undoped ones are our DFT code's.", "check_against_measurements": "This method missed its check: for six elements, differences between mean shifts were 0.32 V off, where 0.25 was allowed and predicting no change gives 0.44. That supports a large change's direction, and not its size. The other quantities are unchecked. Measured with Gd alone, in other stacks: about −0.35 V from a cap of unknown dose, though +0.11 V without the gate's silicon overlayer (Caraveo-Frescas et al., Applied Physics Letters, 2012). No measured shift was compared for Sm.", "limits": "There is no silicon channel, gate metal or fixed charge, and the layer was put at the interface by hand. The potentials have no explicit long-range electrostatics. PET-MAD's energies favour large dipoles more than r²SCAN's do, so it probably exaggerates differences between layers. The slab's free faces can set its gap. The melt's height is fixed by an assumed volume for each oxide, which the added thickness mostly repeats.", "note": "This is one small glass. Its step scatters from glass to glass by 0.6 to 1.2 V, depending on the layer, so only the mean of many is a prediction. A state's shares are of its weight inside VASP's PAW spheres, and another division would give other shares.", "caution": "Some of these results are doubtful; see the notes after them.", "zero_of_the_shifts": "The blank only adds HfO₂ to HfO₂, which should shift nothing, yet its vacuum step lies 0.26 ± 0.05 V from that of the stack with no layer, for an unknown cause. So the zero of these shifts is unsure by about that much, and those from the blank were mostly more negative than the measured ones.", "threshold_shift_of_all_cells_V": {"mean": -0.564, "standard_error": 0.083, "cells": 127, "mean_from_the_stack_with_no_layer": -0.296}, "r2SCAN": {"vacuum_step_hafnia_less_silica_eV": -1.026, "slab_gap_eV": 4.308, "highest_filled_state_shares": {"O": 0.87, "Si": 0.0, "Hf": 0.06, "Sm": 0.01, "Gd": 0.06}, "lowest_empty_state_shares": {"O": 0.28, "Si": 0.03, "Hf": 0.27, "Sm": 0.21, "Gd": 0.21}, "threshold_shift_V": -0.264, "largest_force_left_eV_per_angstrom": 0.059, "dopants": {"Gd": {"effective_coordination_number": 4.87, "oxygen_bond_angstrom": 2.268, "share_of_its_oxygens_on_Si": 0.56, "share_of_its_oxygens_on_Hf": 0.39}, "Sm": {"effective_coordination_number": 5.76, "oxygen_bond_angstrom": 2.361, "share_of_its_oxygens_on_Si": 0.24, "share_of_its_oxygens_on_Hf": 0.65}}, "Si_O_Si_bridges": 42, "oxygens_on_one_Si": 12, "O_O_bonds": 0}, "structure_from_the_learned_potentials": {"cell_angstrom": [10.5, 10.5, 30.0], "elements": "O Si O Si O O O Si Si Si Si O O O O O O O Si O O O O O O O O Si Si O O O Si Si Si Si O O O O O Si O Si Si O O Si O O O Si Si Si O O Si O O O O O O O O O O Si Si O O Si O O O Hf Hf O O O O Hf Hf O O Hf O O O Hf Hf O Hf O O O O O O Hf Hf Hf O Hf Hf O O O O O O O O O Hf Hf Hf O O O O Hf Hf O O O Hf O O Hf O Hf Hf O Hf O O O O Hf O O O O Sm O O Sm O O O O O Gd Sm Sm Gd O O Gd Gd O O O", "tags": "00011100100010000111001100100010110000110000111000011111110011111011111012211122112222122111112111222211121111111112222122222211112121212212222211111111111111111111", "positions_angstrom": [[5.39, 8.342, 6.121], [2.246, 3.444, 6.205], [2.34, 6.485, 8.189], [2.505, 8.928, 11.804], [9.081, 5.149, 11.078], [10.277, 5.17, 16.088], [1.194, 2.421, 5.488], [0.856, 8.887, 6.704], [7.727, 4.396, 10.394], [4.861, 2.137, 6.82], [2.404, 6.354, 6.56], [0.125, 1.775, 7.813], [9.495, 9.69, 10.763], [1.341, 10.381, 6.266], [5.27, 7.155, 8.437], [6.27, 3.005, 6.832], [5.158, 4.375, 8.68], [3.169, 3.803, 10.107], [1.849, 1.344, 11.49], [3.831, 5.129, 12.18], [3.773, 2.955, 5.913], [7.704, 4.504, 8.716], [6.696, 1.223, 12.613], [6.11, 7.501, 20.924], [3.962, 6.274, 6.192], [1.108, 8.76, 8.301], [2.48, 8.03, 10.431], [6.443, 4.4, 7.684], [5.823, 9.786, 6.735], [7.312, 9.922, 6.146], [7.185, 0.361, 10.273], [1.628, 7.661, 5.965], [5.458, 5.084, 12.54], [6.809, 1.682, 11.108], [0.986, 2.712, 8.793], [5.941, 8.342, 9.292], [6.418, 5.698, 6.692], [5.719, 9.681, 8.364], [2.82, 0.043, 11.517], [0.946, 8.857, 12.302], [4.353, 1.982, 8.371], [0.433, 1.247, 6.309], [5.031, 0.62, 6.262], [8.786, 10.09, 6.699], [10.268, 9.952, 12.153], [5.35, 8.481, 10.77], [3.432, 8.553, 13.063], [1.553, 7.498, 9.203], [9.752, 8.802, 6.436], [9.444, 0.815, 5.847], [1.853, 4.984, 5.87], [2.703, 4.142, 11.621], [0.09, 5.161, 10.42], [0.626, 3.772, 15.8], [0.441, 0.937, 12.184], [2.606, 2.605, 12.261], [9.019, 8.713, 14.594], [5.358, 2.396, 10.676], [0.121, 3.906, 9.44], [8.699, 10.322, 8.314], [7.584, 8.307, 9.515], [6.429, 4.986, 11.181], [5.89, 6.44, 13.293], [0.314, 6.62, 9.793], [1.538, 1.758, 9.967], [2.088, 3.343, 7.804], [1.216, 4.892, 11.599], [8.253, 9.782, 9.736], [4.507, 3.134, 9.487], [7.918, 2.835, 10.768], [3.323, 2.333, 18.567], [5.295, 6.881, 6.835], [8.416, 5.35, 19.83], [7.766, 0.491, 24.508], [7.438, 9.241, 22.695], [1.796, 3.708, 18.782], [7.371, 0.729, 19.164], [3.705, 0.382, 20.349], [10.207, 0.496, 24.457], [4.909, 9.247, 22.499], [3.724, 7.66, 20.002], [7.947, 2.898, 15.972], [1.076, 3.991, 22.984], [2.515, 3.99, 24.51], [4.956, 7.495, 24.457], [8.912, 5.741, 24.084], [5.765, 5.688, 18.872], [7.766, 3.991, 24.512], [2.189, 2.241, 22.696], [10.125, 1.972, 20.392], [7.051, 4.048, 19.201], [4.562, 10.341, 17.132], [4.418, 1.744, 16.96], [6.168, 0.605, 20.857], [2.516, 0.49, 24.51], [8.289, 2.539, 19.8], [9.133, 9.486, 16.032], [9.043, 0.086, 20.051], [7.438, 2.242, 22.697], [3.66, 5.74, 24.085], [3.661, 9.239, 24.084], [6.326, 3.992, 22.985], [10.068, 2.472, 16.037], [10.303, 5.89, 20.297], [0.112, 9.24, 20.172], [2.188, 9.241, 22.695], [5.556, 3.898, 13.588], [0.881, 3.925, 14.217], [8.127, 4.35, 14.582], [0.585, 3.884, 20.681], [0.47, 9.519, 18.249], [7.358, 4.243, 17.2], [5.895, 3.935, 20.87], [0.5, 2.1, 18.609], [4.496, 2.205, 20.324], [1.075, 0.491, 22.984], [8.912, 2.241, 24.085], [10.207, 3.996, 24.454], [10.161, 2.248, 22.5], [0.927, 7.5, 20.913], [7.767, 7.491, 24.509], [1.076, 7.491, 22.982], [8.911, 9.241, 24.084], [2.516, 7.489, 24.508], [10.16, 9.25, 22.498], [10.159, 5.75, 22.498], [4.84, 9.283, 20.366], [0.927, 0.481, 20.899], [9.469, 7.633, 19.34], [4.53, 5.897, 20.424], [2.188, 5.74, 22.695], [10.425, 0.429, 16.905], [6.325, 7.491, 22.984], [6.44, 9.377, 18.826], [6.325, 0.49, 22.983], [1.297, 10.301, 15.763], [7.438, 5.74, 22.698], [10.207, 7.496, 24.455], [3.337, 4.254, 20.147], [3.661, 2.24, 24.086], [4.911, 2.247, 22.501], [4.956, 3.995, 24.457], [4.957, 0.492, 24.456], [4.909, 5.75, 22.5], [3.353, 9.645, 15.324], [3.455, 1.45, 15.291], [5.165, 7.738, 15.895], [6.58, 6.162, 15.48], [6.071, 2.156, 15.759], [7.887, 7.19, 16.973], [5.32, 10.133, 14.43], [7.469, 8.241, 14.428], [9.28, 9.774, 13.398], [9.867, 5.32, 13.811], [6.48, 9.368, 16.284], [7.328, 7.303, 19.107], [5.685, 8.592, 12.894], [9.974, 7.406, 14.673], [0.817, 5.581, 18.63], [4.996, 1.841, 13.769], [10.073, 7.129, 17.073], [1.903, 3.721, 16.777], [5.86, 2.217, 18.736], [8.148, 1.06, 17.289]]}, "structure_after_r2SCAN": {"cell_angstrom": [10.5, 10.5, 30.0], "elements": "O Si O Si O O O Si Si Si Si O O O O O O O Si O O O O O O O O Si Si O O O Si Si Si Si O O O O O Si O Si Si O O Si O O O Si Si Si O O Si O O O O O O O O O O Si Si O O Si O O O Hf Hf O O O O Hf Hf O O Hf O O O Hf Hf O Hf O O O O O O Hf Hf Hf O Hf Hf O O O O O O O O O Hf Hf Hf O O O O Hf Hf O O O Hf O O Hf O Hf Hf O Hf O O O O Hf O O O O Sm O O Sm O O O O O Gd Sm Sm Gd O O Gd Gd O O O", "tags": "00011100100010000111001100100010110000110000111000011111110011111011111012211122112222122111112111222211121111111112222122222211112121212212222211111111111111111111", "positions_angstrom": [[5.39, 8.342, 6.121], [2.246, 3.444, 6.205], [2.34, 6.485, 8.189], [2.468, 8.926, 11.798], [9.041, 5.144, 11.055], [10.043, 5.037, 16.121], [1.194, 2.421, 5.488], [0.856, 8.887, 6.704], [7.69, 4.391, 10.393], [4.861, 2.137, 6.82], [2.404, 6.354, 6.56], [0.125, 1.775, 7.813], [9.443, 9.725, 10.797], [1.341, 10.381, 6.266], [5.27, 7.155, 8.437], [6.27, 3.005, 6.832], [5.158, 4.375, 8.68], [3.13, 3.798, 10.082], [1.803, 1.353, 11.513], [3.767, 5.176, 12.114], [3.773, 2.955, 5.913], [7.704, 4.504, 8.716], [6.549, 1.151, 12.616], [5.621, 7.26, 20.992], [3.962, 6.274, 6.192], [1.108, 8.76, 8.301], [2.463, 8.047, 10.422], [6.443, 4.4, 7.684], [5.823, 9.786, 6.735], [7.312, 9.922, 6.146], [7.156, 0.399, 10.252], [1.628, 7.661, 5.965], [5.384, 5.104, 12.488], [6.731, 1.674, 11.134], [0.986, 2.712, 8.793], [5.941, 8.342, 9.292], [6.418, 5.698, 6.692], [5.719, 9.681, 8.364], [2.785, 0.055, 11.561], [0.91, 8.865, 12.294], [4.353, 1.982, 8.371], [0.433, 1.247, 6.309], [5.031, 0.62, 6.262], [8.786, 10.09, 6.699], [10.222, 9.956, 12.186], [5.294, 8.51, 10.733], [3.391, 8.5, 13.03], [1.553, 7.498, 9.203], [9.752, 8.802, 6.436], [9.444, 0.815, 5.847], [1.853, 4.984, 5.87], [2.658, 4.153, 11.59], [0.061, 5.162, 10.422], [0.307, 3.584, 15.866], [0.401, 0.942, 12.215], [2.569, 2.627, 12.266], [8.906, 8.647, 14.608], [5.302, 2.414, 10.688], [0.121, 3.906, 9.44], [8.699, 10.322, 8.314], [7.575, 8.325, 9.537], [6.387, 4.998, 11.156], [5.816, 6.46, 13.232], [0.311, 6.618, 9.793], [1.514, 1.757, 9.983], [2.088, 3.343, 7.804], [1.171, 4.869, 11.602], [8.228, 9.812, 9.742], [4.48, 3.14, 9.48], [7.847, 2.839, 10.823], [2.934, 2.136, 18.645], [5.295, 6.881, 6.835], [7.971, 5.118, 19.987], [7.269, 0.249, 24.566], [6.94, 8.999, 22.753], [1.384, 3.483, 18.874], [6.923, 0.537, 19.241], [3.272, 0.141, 20.389], [9.709, 0.254, 24.516], [4.412, 9.005, 22.557], [3.306, 7.434, 19.987], [7.632, 2.77, 16.084], [0.578, 3.749, 23.042], [2.018, 3.748, 24.568], [4.459, 7.254, 24.515], [8.414, 5.499, 24.142], [5.311, 5.407, 18.913], [7.268, 3.749, 24.57], [1.691, 1.999, 22.754], [9.684, 1.732, 20.467], [6.634, 3.824, 19.31], [4.333, 10.322, 17.137], [4.04, 1.688, 16.978], [5.708, 0.406, 20.919], [2.019, 0.248, 24.568], [7.863, 2.305, 19.886], [8.953, 9.423, 16.045], [8.602, -0.15, 20.075], [6.941, 2.0, 22.755], [3.163, 5.498, 24.143], [3.164, 8.998, 24.142], [5.828, 3.75, 23.043], [9.722, 2.32, 16.162], [9.861, 5.643, 20.372], [-0.349, 8.999, 20.256], [1.691, 8.999, 22.754], [5.426, 3.926, 13.556], [0.562, 3.692, 14.276], [7.888, 4.179, 14.692], [0.138, 3.628, 20.748], [0.059, 9.264, 18.349], [7.128, 4.087, 17.359], [5.432, 3.708, 20.944], [0.101, 1.844, 18.696], [4.078, 1.95, 20.383], [0.577, 0.249, 23.042], [8.414, 2.0, 24.144], [9.709, 3.754, 24.512], [9.663, 2.006, 22.558], [0.46, 7.259, 20.992], [7.269, 7.249, 24.567], [0.578, 7.249, 23.04], [8.414, 8.999, 24.142], [2.018, 7.248, 24.566], [9.662, 9.008, 22.556], [9.662, 5.508, 22.557], [4.397, 9.048, 20.419], [0.453, 0.233, 20.975], [9.073, 7.372, 19.4], [4.091, 5.676, 20.476], [1.691, 5.498, 22.753], [10.168, 0.296, 17.066], [5.828, 7.249, 23.042], [5.985, 9.203, 18.923], [5.828, 0.248, 23.041], [1.112, 10.265, 16.022], [6.941, 5.498, 22.756], [9.71, 7.254, 24.513], [2.871, 4.08, 20.21], [3.164, 1.998, 24.144], [4.413, 2.005, 22.559], [4.458, 3.753, 24.515], [4.459, 0.251, 24.514], [4.412, 5.508, 22.558], [3.165, 9.474, 15.328], [3.193, 1.365, 15.256], [4.87, 7.716, 15.863], [6.224, 6.016, 15.481], [5.704, 2.218, 15.829], [7.605, 7.094, 16.939], [5.185, 10.149, 14.444], [7.355, 8.223, 14.394], [9.253, 9.721, 13.435], [9.614, 5.189, 13.867], [6.356, 9.377, 16.295], [6.886, 7.086, 19.104], [5.663, 8.665, 12.859], [9.833, 7.322, 14.708], [0.385, 5.324, 18.71], [4.775, 1.831, 13.772], [9.811, 7.003, 17.172], [1.569, 3.49, 16.868], [5.454, 2.042, 18.804], [7.68, 0.857, 17.352]]}, "notes_on_the_results": {"known_limit": "Where our DFT code holds a lanthanide's 4f shell in the core, it uses pslibrary's PAW files with an added f projector. That projector was set by agreement with VASP, so a repeat in VASP isn't wholly independent. "}, "run_times": ["melt and quench of 2 cells with the learned potential PET-MAD, 64 runs (164 atoms): 3,923 to 6,856 s each on 4 vCPUs (AMD EPYC).", "r²SCAN relaxation in VASP, 127 runs (164 atoms): 1,276 to 7,498 s each on 16 vCPUs (AMD EPYC, Intel Xeon).", "HSE06 single point in VASP, 4 runs (164 atoms): 1,474 to 2,266 s each on 16 vCPUs (AMD EPYC)."]}